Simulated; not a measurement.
{"formula": "AlSb", "space_group": "F-43m", "property": "the electronic and static permittivities, Born charges and optical vibrations at Γ", "method": {"name": "the dielectric response, starting from the crystal as relaxed in HSE06", "program": "our DFT code", "run_in": "HSE06", "as_run": ["Our DFT code calculated the response to a field and the vibrations at Γ by perturbation theory in HSE06, for the relaxed crystal."], "by_quantity": ["birefringence: HSE06, of the electrons alone, at long wavelengths; in size", "refractive index: HSE06, of the electrons alone, at long wavelengths"], "in_general": "Perturbation theory gives the electronic permittivity and, except in most magnets, the Born charges. Where it can't take the ground state's functional, another stands in. Harmonic vibrations give the ions' part. Against measurements, r²SCAN's electronic permittivity was typically 5% off (HSE06's 2%), at worst 31% high or 66% low, and the top frequency 3%. Across 120 crystals, r²SCAN's static permittivity was typically 4% off below 20, and 21% above. Our DFT code gives the electrons' response and force constants. A repeat uses VASP. Our own scripts take slopes where runs give only forces or Berry phases, impose symmetry and sum rules, find the modes, and apply Gonze and Lee's formulas."}, "notes": ["Our DFT code calculated the response to a field and the vibrations at Γ by perturbation theory in HSE06, for the relaxed crystal."], "values": {"electronic_permittivity": 9.99, "static_permittivity": 11.3, "refractive_index": 3.16, "birefringence": 0, "lowest_optical_vibration_at_Γ_in_cm⁻¹": 319, "highest_vibration_at_Γ_without_the_longitudinal_shift_in_cm⁻¹": 319, "highest_vibration_at_Γ_with_the_longitudinal_shift_in_cm⁻¹": 339}, "structure": {"cell": {"a": 6.171}, "sites": [["Al", "4a", 0, 0, 0], ["Sb", "4c", 0.25, 0.25, 0.25]], "relaxed_in": "HSE06", "starting_structure": "a measured one from the Crystallography Open Database"}, "notes_on_the_results": {"notes": ["Electronic permittivity ε∞, with the ions held: 9.99. Well below the gap and above the vibrations, the mean gives a refractive index of 3.160.", "Born charges in e, as means over directions: Al +1.86, Sb −1.86.", "Static permittivity, with the ions free and the cell held: 11.3. The ions' part comes from the vibration at 319 cm⁻¹, whose kinetic energy is 82% Al and 18% Sb.", "Optical vibrations at Γ, without the longitudinal shift, in cm⁻¹: 319* (×3). Those marked * are infrared-active. With the field that a long polar wave brings, the highest frequency in any direction is 339 cm⁻¹."]}, "run_times": {"this_calculation": ["Our DFT code, HSE06 DFPT Γ-point phonons with their ground state (2 atoms, 6×6×6 k-mesh): 20 s on 16 vCPUs (Intel Xeon).", "Our DFT code, HSE06 single point (2 atoms, 4×4×4 k-mesh): 5 s on 16 vCPUs (Intel Xeon).", "Our DFT code, HSE06 DFPT permittivity and Born charges with their ground state (2 atoms, 4×4×4 k-mesh, 6×6×6 k-mesh for the field's response in a reduced basis, 3×3×3 k-mesh for the exact exchange in that response): 24 s on 16 vCPUs (Intel Xeon).", "Together these used 13 vCPU-minutes."]}}